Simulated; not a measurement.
{"material": "amorphous Si₆₀B₃₂Al₈ oxynitride with 50% N", "family": "silicate glasses and oxynitrides", "design": {"base": "Si", "second": "Al", "second_percent": 8, "third": "B", "third_percent": 32, "fourth": null, "fourth_percent": 0, "nitrogen": 50}, "nominal_atomic_percent": {"Al": 3.28, "B": 13.11, "N": 29.51, "O": 29.51, "Si": 24.59}, "method": "The learned potential PET-MAD-S 1.6 cooled 6 melts of about 100 atoms (starting temperature 3800 to 4300 K) at 100 to 120 K/ps, with its pressure corrected to DFT's, to 45% of their starting temperature, and then to 300 K in a few ps. r²SCAN+rVV10 then relaxed each glass's atoms and volume at 0 K. Springs kept the hot anions from pairing. So fast a quench leaves more disorder than a real glass has, and the composition may really crystallise or unmix. VASP then calculated the cells in r²SCAN+rVV10 at one k-point, without spin. A cell counts as relaxed if no force is over 0.15 eV/Å. A learned potential proposes how the ions follow a strain or a field, and directions in which it slides are pinned. That can leave one cell's modulus a fifth too high. The moduli are Voigt's averages, an upper bound. Neighbours are counted within 1.32 times the cation's usual distance to its three nearest anions, and their means are over the cations. The mean bond length averages each kind of bond's median. The formation energy is from the elements' crystals and molecules, whose runs had their own cutoff and k-meshes, with no correction. The electrons' responses are plain r²SCAN's. The spectrum is VASP's, of independent electrons on a 2×2×2 mesh, with the empty bands raised by HSE06's shift. Tauc's line is fitted where α is 30,000 to 200,000 per cm, and no gap is given where it ends well below the cells' lowest transitions. The index is at 633 nm, from ε∞ in a finite field, with that spectrum's dispersion.", "check_against_measurements": {"summary": "Against measurements on dense films and bulk glasses of oxides and oxynitrides, this method's mean error, and its root-mean-square error in a change, were: density 1% low and 5% (45 cases); Young's modulus 18% low and 21% (29 cases); index 1% high and 3% (34 cases); dielectric constant κ 3% low and 37% (76 cases); Tauc gap 13% low and 23% (31 cases, and 1 with no value). Over amorphous materials of all sorts, they were 1% high and 2% for 50 bond lengths, and 1% high and 13% for 53 coordination numbers. No formation energy or thermal conductivity was compared.", "properties": {"density": {"bar": "met", "least_change_taken_as_resolved": "12%"}, "Young's modulus": {"bar": "missed, with an error in a change of 21% (23% among films), against a bar of 11% and 64% for predicting no change", "least_change_taken_as_resolved": "26%"}, "refractive index": {"bar": "missed, with an error in a change of 4.1% among films, against a bar of 3.5% and 19% for predicting no change", "least_change_taken_as_resolved": "7%"}, "dielectric constant κ": {"bar": "missed, with an error in a change of 37% (45% among films), against a bar of 15% and 90% for predicting no change", "least_change_taken_as_resolved": "57%"}, "Tauc gap": {"bar": "missed, with an error in a change of 23%, against a bar of 9% and 39% for predicting no change", "least_change_taken_as_resolved": "26%"}, "mean bond length": {"bar": "missed, with an error in a change of 2.7% among films, against a bar of 2% and 22% for predicting no change", "least_change_taken_as_resolved": "4%"}, "mean coordination number": {"bar": "missed, with an error in a change of 13% (15% among films), against a bar of 10% and 69% for predicting no change", "least_change_taken_as_resolved": "17%"}}}, "caution": "Some of these results are doubtful; see the notes after them.", "density_g_per_cm3": {"mean": 2.504, "standard_error": 0.049, "cells": 6}, "youngs_modulus_gpa": {"mean": 133.891, "standard_error": 9.707, "cells": 5}, "refractive_index": {"mean": 1.736, "standard_error": 0.026, "cells": 3}, "static_dielectric_constant": {"mean": 5.593, "standard_error": 0.308, "cells": 3}, "tauc_gap_ev": {"mean": 5.099, "standard_error": 0.219, "cells": 3}, "mean_coordination": {"mean": 3.642, "standard_error": 0.012, "cells": 6}, "mean_bond_length_angstrom": {"mean": 1.632, "standard_error": 0.003, "cells": 6}, "formation_energy_ev_per_atom": {"mean": -1.844, "standard_error": 0.008, "cells": 6}, "reuss_lower_bound_on_youngs_modulus_gpa": 123.673, "neighbours": {"Al": {"N": {"number": 2.3, "median_distance_angstrom": 1.901}, "O": {"number": 1.75, "median_distance_angstrom": 1.734}}, "B": {"N": {"number": 2.013, "median_distance_angstrom": 1.447}, "O": {"number": 0.886, "median_distance_angstrom": 1.373}}, "N": {"Al": {"number": 0.26, "median_distance_angstrom": 1.901}, "B": {"number": 0.898, "median_distance_angstrom": 1.447}, "Si": {"number": 1.808, "median_distance_angstrom": 1.735}}, "O": {"Al": {"number": 0.198, "median_distance_angstrom": 1.734}, "B": {"number": 0.395, "median_distance_angstrom": 1.373}, "Si": {"number": 1.503, "median_distance_angstrom": 1.627}}, "Si": {"N": {"number": 2.177, "median_distance_angstrom": 1.735}, "O": {"number": 1.81, "median_distance_angstrom": 1.627}}}, "spectrum": {"note": "Near and below the gap it includes the defect states that so fast a quench leaves.", "photon_energy_ev": [4.1, 4.6, 5.1, 5.6, 6.1, 6.6, 7.1, 7.6, 8.1], "epsilon_2": [0.036, 0.038, 0.082, 0.174, 0.346, 0.833, 1.125, 1.534, 1.847]}, "notes_on_the_results": {"known_limit": "Over the 6 cells of amorphous Si₆₀B₃₂Al₈ oxynitride with 50% N, 11 of the 79 B atoms have only two neighbours. The learned potential's fast quench often leaves such atoms, so boron's coordination here, and the properties that depend on it, needn't be a real glass's.", "remarks": ["Cell 2 gave no response to a field. Its gap in r²SCAN is under 0.25 eV, which is too narrow for a finite field.", "Cell 5 gave no elastic constants. They came out unstable, which this method's noise can cause.", "HSE06's highest filled and lowest empty levels at Γ, which may be a defect's, lie 4.35, 0.29, 5.00, 4.27 eV apart in the cells. It puts the six levels on each side of the gap 0.90 eV further apart, on average, than r²SCAN does.", "Tauc's line is fitted to the cells' mean r²SCAN spectrum of independent electrons, raised by that much, where α is 30,000 to 200,000 cm⁻¹. α first reaches 10,000 cm⁻¹ at 5.10 eV and 100,000 cm⁻¹ at 6.45 eV, in the mean spectrum without one cell whose r²SCAN gap is under 1 eV and under half of the widest cell's.", "The cells' own indices are 1.787, 1.721, 1.700, and those cells' mean density is 2.493 g/cm³."]}, "run_times": ["melt and quench on the learned potential PET-MAD-S 1.6 (with VASP's single points, to correct its pressure), 6 runs (100 atoms): 7,061 to 8,335 s each on 4 vCPUs (AMD EPYC).", "r²SCAN+rVV10 relaxation in VASP, 6 runs (100 atoms): 189 to 403 s each on 16 vCPUs (AMD EPYC, Intel Xeon).", "r²SCAN response to a field in VASP, 3 runs (100 atoms): 613 to 1,052 s each on 16 vCPUs (AMD EPYC, Intel Xeon).", "r²SCAN+rVV10 force constants in VASP, 3 runs (100 atoms): 433 to 782 s each on 16 vCPUs (AMD EPYC, Intel Xeon).", "r²SCAN+rVV10 elastic constants in VASP, 5 runs (100 atoms): 484 to 852 s each on 16 vCPUs (AMD EPYC).", "HSE06 levels in VASP, 4 runs (100 atoms): 88 to 829 s each on 16 vCPUs (AMD EPYC, Intel Xeon).", "r²SCAN optical spectrum in VASP, 4 runs (100 atoms): 343 to 610 s each on 16 vCPUs (AMD EPYC).", "r²SCAN response to a field in VASP, with no result: 75 s on 16 vCPUs (AMD EPYC).", "r²SCAN response to a field in VASP (again, by damped steps, as the Born charges had missed their sum rule) (100 atoms): 1,534 s on 16 vCPUs (AMD EPYC).", "r²SCAN+rVV10 elastic constants in VASP, with no result: 1,385 s on 16 vCPUs (Intel Xeon)."]}